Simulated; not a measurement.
{"property": "migration barrier of a dopant or an impurity", "host": "BN", "host_structure": "hexagonal", "guest": "Ru", "defect": "interstitial Ru", "charge": 2, "unpaired_electrons": 0, "choice_of_charge": "A rough first look in r²SCAN tried the charges +4, +3, +2 and +1, and set aside +4 and +3, for which it had no lowest form that held its carriers. This one was taken as the lowest of the rest over part of the gap. It needn't be the stable one at a given Fermi level.", "definition": "The highest point of the lowest path that was found on which the guest can travel without end in at least one direction, counted from the defect's lowest form (a form is a relaxed local minimum), at a fixed charge and spin. As for diffusion in equilibrium, the path needn't pass through that form, though a guest that starts there has to get out of it first. The guest may take a host atom's site while that atom stays beside it (within 3.3 Å for the lowest form, unless the path has a lower one, and about 4.7 Å on the way, or 0.3 Å more in the larger cell). It leaves out the energy to form the defect, and any trapping at others.", "method": "Plane-wave PAW DFT in our DFT code, on the host's measured lattice (Wyckoff, Crystal Structures, volume 1, 1963), with the supercell fixed and all atoms free, but for one far atom in each layer, whose two coordinates along the layer were fixed to keep the layers in register. Forms were relaxed from many starts and joined by climbing-image elastic bands, in r²SCAN at 420 eV, in 128 sites with one mean-value k-point. The search then went on from its low forms and hops in 432 sites with the Γ point. In all it took 122 relaxations and 67 bands in r²SCAN. r²SCAN's barrier is from single points on the deciding structures, at 520 eV with one mean-value k-point. HSE06's adds to each of those the change from r²SCAN to HSE06 in the 128-site cell, where both relaxed the forms and the bands. HSE06 had no search of its own. The barrier has no spin polarisation. Single points at 420 eV, with the searches' k-points, then tested the lowest form and the highest saddle against r²SCAN's triplet and, if that lay under 2.5 eV above, against a start with opposite spins. Warnings about magnetism can come from those. A charged cell has a uniform background, and no correction, which would nearly cancel in a barrier. There is no zero-point, thermal, spin–orbit or added dispersion term.", "known_errors": "Against measured barriers of interstitials, r²SCAN missed 13 in covalent semiconductors, mostly silicon, by 0.11 eV on average (at worst 0.75 too low); 5 of H, Li and He in TiO₂, SnO₂ and In₂O₃ by 0.42 eV on average (at worst 1.15 too low); and 10 loosely measured ones, most in nitrides, by 0.43 eV on average (at worst 1.15 too low). HSE06 did about as well. None was of a halogen or in HfO₂, ZrO₂ or Al₂O₃, and a measured barrier can include trapping or be along a harder direction. The search can miss a lower form or path. A second one, with other random starts and twice the effort, moved 3 of 97 barriers by over 0.1 eV. VASP, on the same structures, came within 0.02 eV of 18 r²SCAN barriers of closed-shell defects in hosts with a gap, on average, and 0.11 at worst.", "migration_barrier_eV": {"r2SCAN": 2.61, "HSE06": 2.79}, "r2SCAN_barrier_is_for_travel": "within the (0 0 1) plane", "directions": {"about": "These are r²SCAN's as relaxed, and those by extent count from form A. Directions and planes are in the conventional cell, and stand for their equivalents, which together may span more dimensions than one path does. All but the lowest had a lighter search, and so are upper bounds.", "r2SCAN_barriers_by_extent_of_travel_eV": {"within the (0 0 1) plane": 2.6}}, "path": {"about": "Structures and energies here are r²SCAN's as relaxed, before the final single points, and energies count from form A. A letter stands for all of a form's copies by symmetry, and a hop may be taken either way. Up to five of the lowest forms are listed, with those on the path. Other atoms than those named may lie well off their sites.", "forms": {"A": {"r2SCAN_energy_eV": 0.0, "is": "Ru between the sites. Nearest to the guest are 6 N at 2.22 Å and at least 6 B at 2.34 Å."}, "B": {"r2SCAN_energy_eV": 2.12, "is": "Ru between the sites. Nearest to the guest are 2 B at 2.11 Å, 2 N at 2.16 Å and 4 N at 2.43 to 2.44 Å."}}, "hops": [{"hop": 1, "between": ["B", "B"], "largest_moves": "Ru by 1.2 Å", "r2SCAN_energies_along_it_eV": [2.12, 2.27, 2.6, 2.21, 2.18], "is_the_highest": true, "its_moments_or_occupations_change_on_the_way": true}], "a_sequence_of_hops_that_repeats": [1], "at_the_highest_saddle": "Nearest to the guest are 1 B at 2.02 Å and 4 N at 2.13 to 2.24 Å.", "r2SCAN_top_of_the_lowest_path_found_that_passes_through_A_as_relaxed_eV": 2.83}, "r2SCAN_as_relaxed_by_sites_in_the_supercell_eV": {"128": 2.61, "432": 2.6, "128, for the larger cell's form and saddle": 2.61}, "structures": {"about": "The cells are the host's measured ones. The atoms are those within 4.5 Å of the guest, in Å from it, as r²SCAN relaxed them. The saddle needn't lie beside the lowest form.", "space_group": "P6_3/mmc (194)", "conventional_cell_ang": [[2.504, 0.0, 0.0], [-1.252, 2.169, 0.0], [0.0, 0.0, 6.661]], "supercell_ang": [[15.024, 0.0, 0.0], [-7.512, 13.011, 0.0], [0.0, 0.0, 19.983]], "lowest_form": ["Ru 0.00 0.00 0.00", "N 1.24 0.72 -1.69", "N 1.24 -0.72 1.70", "N 0.00 1.43 1.70", "N 0.00 -1.43 -1.70", "N -1.24 0.72 -1.70", "N -1.24 -0.72 1.70", "B 0.00 1.49 -1.80", "B 1.29 -0.75 -1.80", "B -1.29 -0.75 -1.80", "B 1.29 0.75 1.80", "B 0.00 -1.49 1.80", "B -1.29 0.75 1.80", "B 2.53 1.46 -1.66", "B 2.53 -1.46 1.66", "B -2.53 1.46 -1.66", "B 0.00 -2.93 -1.66", "B 0.00 2.93 1.66", "B -2.53 -1.46 1.67", "N 0.00 2.91 -1.76", "N 2.52 -1.46 -1.76", "N 2.52 1.46 1.76", "N -2.52 -1.46 -1.76", "N 0.00 -2.91 1.76", "N -2.52 1.46 1.76", "N 2.50 2.89 -1.66", "N 3.75 0.72 -1.66", "N -2.50 2.89 -1.66", "N 3.76 -0.72 1.66", "N 1.25 -3.61 -1.66", "N 2.50 -2.89 1.66", "N -3.76 0.72 -1.66", "N 1.25 3.61 1.66", "N -1.25 -3.61 -1.66", "N -1.25 3.61 1.67", "N -2.50 -2.89 1.67", "N -3.76 -0.72 1.67", "B 1.26 3.63 -1.71", "B 3.77 -0.73 -1.71", "B -1.26 3.63 -1.71", "B 2.51 -2.91 -1.71", "B 3.77 0.73 1.71", "B -3.77 -0.73 -1.71", "B 1.26 -3.63 1.71", "B 2.51 2.91 1.71", "B -2.52 -2.91 -1.71", "B -1.26 -3.63 1.71", "B -2.52 2.91 1.71", "B -3.77 0.73 1.72"], "highest_saddle": ["Ru 0.00 0.00 0.00", "B 0.00 0.30 -2.00", "N -1.23 -0.44 -1.68", "N 1.23 -0.44 -1.68", "N 0.00 0.34 2.15", "N 0.00 1.69 -1.47", "B 1.29 -0.41 2.15", "B -1.29 -0.41 2.15", "B -1.26 -1.93 -1.62", "B 1.26 -1.93 -1.62", "B 0.00 1.81 2.16", "B -2.53 0.30 -1.52", "B 2.53 0.30 -1.52", "N -1.25 -1.84 2.06", "N 1.25 -1.85 2.06", "N 0.00 -2.63 -1.60", "B -1.28 2.46 -1.42", "B 1.28 2.46 -1.42", "N 2.51 0.33 2.11", "N -2.51 0.33 2.11", "B 0.00 -2.58 2.06", "N -2.51 1.73 -1.44", "N 2.51 1.73 -1.44", "N -1.26 2.50 2.12", "N 1.26 2.50 2.12", "B 2.51 1.78 2.11", "B -2.51 1.78 2.11", "N -2.50 -2.61 -1.50", "N 2.50 -2.61 -1.49", "N -3.75 -0.44 -1.44", "N 3.75 -0.44 -1.44", "B -2.52 -2.58 2.02", "B 2.52 -2.58 2.02", "N -1.25 3.88 -1.35", "N 1.25 3.88 -1.35", "B 3.77 -0.41 2.05", "B -3.77 -0.40 2.05", "B 0.00 -4.08 -1.48", "B -3.76 -1.89 -1.45", "B 3.76 -1.89 -1.45", "N 0.00 -4.01 2.00"]}, "warnings_in_any_run_including_those_set_aside": {"cutoff_below_recommended": "The cutoff of 420 eV is below the recommended 500 eV.", "changed_orbitals": "An atom's p, d or f electrons moved to other orbitals or atoms between two SCF runs.", "neb_electronic_states": "The barrier may be based on energies from two different electronic states.", "neb_end_point": "The last end point has a residual force of 1.41 eV/Å, so the barrier from this end point is underestimated.", "lost_moment": "An atom or the cell lost its initial magnetic moment."}, "run_times": ["a first look at one charge, with several r²SCAN relaxations side by side, in our DFT code (129 atoms): 362 s on 16 vCPUs (AMD EPYC).", "a stretch of the search, which is many r²SCAN relaxations and elastic bands, in our DFT code, 4 runs (129 to 433 atoms): 3,052 to 7,365 s each on 16 vCPUs (AMD EPYC).", "r²SCAN single point, in our DFT code, 3 runs (129 atoms): 20 to 26 s each on 16 vCPUs (AMD EPYC).", "r²SCAN single point, at the higher cutoff and on the finer mesh, in our DFT code, 2 runs (433 atoms): 106 to 137 s each on 16 vCPUs (AMD EPYC).", "relaxations in r²SCAN and then in HSE06, in our DFT code (129 atoms): 46 s on 16 vCPUs (AMD EPYC).", "elastic bands in r²SCAN and then in HSE06, with their ends' relaxations, in our DFT code (129 atoms): 439 s on 16 vCPUs (AMD EPYC).", "HSE06 single point, in our DFT code (129 atoms): 60 s on 16 vCPUs (AMD EPYC).", "r²SCAN single points that test a closed shell against spin-polarised states, in our DFT code (433 atoms): 754 s on 16 vCPUs (AMD EPYC).", "r²SCAN and HSE06 single points that test a closed shell against spin-polarised states, in our DFT code, 2 runs (129 atoms): 382 to 426 s each on 16 vCPUs (AMD EPYC)."]}